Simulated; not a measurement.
{"formula": "PbRu(PO4)2", "space_group": "C2/m", "property": "band gap", "method": {"name": "HSE06, without phonons or spin–orbit coupling", "program": "dft", "known_error": "In our one test on a magnet of a 4d or 5d metal HSE06's gap was about 2 eV wider than the measured one, and in 44 magnetic insulators of 3d metals it missed by 0.7 eV on average."}, "notes": ["Whether the gap is direct is judged in the zone of the magnetic cell, which is twice as large as the crystal's primitive cell and folds its bands.", "Spin–orbit coupling, which is left out, may change this gap.", "The remaining notes are on the crystal's structure and ground state.", "The magnetic orders were compared without spin–orbit coupling, which is strong on Ru, and can change which is lowest.", "r²SCAN can choose the wrong magnetic order, or give one to a crystal that really has none."], "caution": "Some of these results are doubtful; see the notes after them.", "values": {"band_gap_eV": 2.05, "gap_type": "indirect", "least_direct_gap_eV": 2.1, "band_gap_with_spin_orbit_eV": null}, "structure": {"cell": {"a": 8.007, "b": 5.231, "c": 7.479, "beta": 93.98}, "sites": [["Pb", "2a", 0, 0, 0], ["Ru", "2c", 0, 0, 0.5], ["P", "4i", 0.3682, 0, 0.7107], ["O", "4i", 0.2408, 0, 0.5472], ["O", "4i", 0.3025, 0, 0.8947], ["O", "8j", 0.02, 0.2573, 0.3046]], "relaxed_in": "r²SCAN", "starting_structure": "a calculated one from the Open Quantum Materials Database"}, "ground_state": {"method": "r²SCAN", "program": "dft", "energy_above_hull_meV_per_atom": 4, "band_gap_eV": 0.58, "band_gap_with_spin_orbit_eV": 0.56, "magnetic_order": "antiferromagnetic"}, "notes_on_the_results": {"notes": ["HSE06 can hold up moments and open a false gap in a compound of a 4d or 5d metal that is really a metal, as many ruthenates and molybdates are.", "HSE06 with spin–orbit coupling isn't set up here for magnets. The change that the coupling makes in r²SCAN would leave a gap of 2.03 eV, but what it does to this partly filled shell there needn't hold in HSE06."]}, "run_times": {"this_property": ["HSE06 single point with band energies (24 atoms, 30 k-points, bands at 9 k-points, spin-polarised): 92 s on 16 vCPUs (Intel Xeon)."]}}